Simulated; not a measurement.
{"formula": "CePdSb", "space_group": "P6_3/mmc", "property": "lattice thermal conductivity", "of": {"temperature_K": 300}, "method": {"name": "the phonons' Boltzmann equation by relaxation times, with three-phonon and isotope scattering but none by electrons or spins, and wave-like tunnelling between branches, on forces from r²SCAN", "program": "The DFT code and phono3py 4.13, with our own scripts for the force constants", "known_error": "In our tests near 300 K, some in PBEsol, crystals that were too anharmonic for this method or had imaginary modes came out at 0.3 to 4 times the measured value."}, "notes": ["The crystal is taken as perfectly ordered, and any mixing of its elements on one kind of site, as in a solid solution, would usually lower the conductivity, and greatly if their masses differ widely.", "The supercells' electrons are smeared by 0.2 eV, which weakens any anomaly that comes from the Fermi surface.", "The values leave out spin–orbit coupling.", "The remaining notes are on the crystal's structure and ground state.", "r²SCAN leaves the 4f electron of trivalent Ce at the Fermi level, which can make an insulator a metal. A partly filled 4f shell has several states in r²SCAN, and a calculation can end in one that is up to 0.1 eV per atom above the lowest.", "In our tests on intermetallic compounds and pnictides of trivalent Ce, HSE06 closed so narrow a gap in about half, and widened it in most others. So the gap in r²SCAN can be too wide as well as too narrow, and the crystal may be a metal.", "r²SCAN can choose the wrong magnetic order, or give one to a crystal that really has none."], "caution": "Some of these results are doubtful; see the notes after them.", "structure": {"cell": {"a": 4.608, "c": 8.114}, "sites": [["Ce", "2a", 0, 0, 0], ["Pd", "2c", "1/3", "2/3", 0.25], ["Sb", "2d", "1/3", "2/3", 0.75]], "relaxed_in": "r²SCAN", "starting_structure": "a calculated one from the Materials Project"}, "values": {"conductivity_W_per_m_K": null}, "ground_state": {"method": "r²SCAN", "program": "dft", "energy_above_hull_meV_per_atom": 0, "magnetic_order": "antiferromagnetic", "kind_of_order_is_decided_in_this_method": false}, "notes_on_the_results": {"notes": ["The conductivity isn't settled, since the fitted force constants give imaginary phonons, among them one of 37i cm⁻¹ at Γ, moving the atoms mostly along c, with 62% of its kinetic energy on Pd and 36% on Sb, so the crystal may be unstable at 0 K in this method, though the error from the fit or the k-points can be as large in a soft mode.", "With the imaginary modes simply left out, phono3py gives 1.5 W/(m K) at 300 K, as a mean over directions, with principal values from 1.1 to 1.6. That is by relaxation times and tunnelling, and without four-phonon scattering. It may be far off, and counts as no value. In our test in DFT, five real crystals with modes of up to 110i cm⁻¹ came out at 0.3 to 1.9 times their measured conductivities.", "The forces are those of the antiferromagnetic state that was calculated, at 0 K. Its spins then have less symmetry than the crystal, so the fit averages the force constants over their domains, and misses the harmonic forces by 0.9%. Heat that the spins carry is left out, and so is their scattering of phonons. That scattering would lower the lattice's part, above all where the spins are disordered. In r²SCAN the crystal has no gap, or one of under 0.1 eV. Heat that electrons carry, which is most of a good metal's, is left out, and so is their scattering of phonons. In our test, InAs, InSb and black phosphorus, whose calculated gaps are under 0.1 eV, came within 13% of their measured conductivities. Cu, TiC and θ-TaN came within 15% of the lattice's part in published calculations that have that scattering, but W was 4 times as high. Al was about 2 to 3.5 times as high as published even without it. TiN, HfN, TaC and NbC, which were checked for their high values, were 4 to 9 times as high as published lattice parts.", "Its harmonic spectrum, by frozen waves, isn't settled, since shifts of the atoms by about 0.003 Å changed the energy or the moments by more than harmonic forces allow. So its stability isn't known, and the same may have spoilt the numbers here.", "The remaining notes are on the crystal's structure and ground state.", "The magnetic order is undecided, since the lowest states are too close to rank with confidence."]}, "run_times": {"this_property": ["Drawing of randomly displaced supercells: 1 s on 4 vCPUs (Intel Xeon).", "r²SCAN single point, 52 runs (spin-polarised): from 75 s (36 atoms, 18 k-points) to 8.1 min (60 atoms, 3×3×3 k-mesh) on 16 vCPUs (AMD EPYC), summing to 2.8 h.", "phono3py, harmonic phonons, after a fit of force constants to given forces (6 atoms, 2,025 q-points): 8 s on 16 vCPUs (AMD EPYC).", "phono3py, phonon Boltzmann transport by relaxation times with three-phonon scattering, after a fit of force constants to given forces (6 atoms, 2,025 q-points): 1.8 min on 16 vCPUs (AMD EPYC).", "Together these used 46 vCPU-hours."]}}